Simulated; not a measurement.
{"property": "core-level binding energies and their shifts (XPS)", "surface": "bare CoSi₂(111), ending in a Si–Co–Si trilayer", "species": "CF2 (difluorocarbene), after a reaction on the surface. It is split into CF (bonded to the surface's Co and Si) and F (bonded to the surface's Si). Within the adsorbate 1 C–F bond opened. Within the slab 1 Si–Si and 1 Co–Si bonds opened.", "structure_from": "r²SCAN+rVV10 in our DFT code relaxed it, after a search with a learned potential. That search was for the whole adsorbate and met this product on the way, so other products may lie lower, and the barrier to it wasn't calculated. In that functional it lies at -3.52 eV from the clean slab and the free adsorbate.", "series": ["Core levels of the products of the adsorption of CFx on bare CoSi₂(111), ending in a Si–Co–Si trilayer, changing the number of F", "Core levels of the products of the adsorption of CF2 on bare silicides and aluminides, changing the compound"], "slab": "The slab was cut from the bulk crystal, with 3 Si–Co–Si trilayers. The lowest is held at the bulk's places. Here its cell has 54 Si, 27 Co, C and 2 F in all, on 1.10 nm², which makes 0.91 of the added species per nm².", "definition": "A binding energy is the energy that takes one electron out of that atom's core shell, with the other electrons relaxed and the nuclei held, as in the main line of an X-ray photoelectron spectrum (XPS). It counts from the Fermi level. For a shift from a gas, the clean face's work function is added. A shift is this line less the other, so that a positive one is a higher binding energy. Its initial-state part is the change in the depth of the shell's Kohn–Sham level without a hole, and its final-state part is the rest, which is negative where the hole is better screened. Satellites, multiplets and vibrations are left out.", "method": "Plane-wave PAW DFT in VASP 6.6.1, in r²SCAN, RPBE and PBEsol, all on that one structure, with a cutoff of 450 eV, real-space projectors, Gaussian smearing of 0.15 eV, a shifted 3×3 mesh, and the Coulomb kernel cut off across the vacuum. The PAW files are Si_GW, Co, C and F. Each energy is the difference of two self-consistent total energies, with and without the hole (ΔSCF). The hole is spherical and has no spin, and the rest of the core is frozen. The runs have no spin. The electron goes to the Fermi level. Our own classical correction, for a charge and its mirror image with the calculated dipole, takes out the repulsion of the hole's periodic images. Charges are Bader's, from critic2, and count the hole's own. They're only a rough guide to a shift, since a hole makes its atom's basin swell, and the border between two atoms of one element moves easily. So a species' gain of Bader electrons overstates what the hole draws from the slab, most of all where its atom is bonded to the surface. A bond here is a distance within about 0.4 Å of the sum of two covalent radii.", "scale": "The calculation gives only differences, so each functional is made to match one measured line of each element, which no shift depends on: F 1s at 694.31 eV in HF gas (as given by Beach, 1985); C 1s at 290.84 eV in CH4 gas (as given by Wang and Chong, 2025); Si 2p3/2 at 107.1 eV in SiH4 gas (our estimate from the 107.3 eV that Ozaki et al., 2016 give for Si 2p, which we take for the doublet's centre); Co 2p3/2 at 778.06 eV from the Fermi level in CoTe₂ (as given by Shelke et al., 2025).", "known_errors": "Our lab check was on faces of metals, clean and with atoms or small molecules. r²SCAN missed 19 measured shifts of the substrate's own top atoms by 0.07 eV on average, or 20% of their mean size (RPBE by 0.06 eV and PBEsol by 0.06 eV), and by 0.1 at most, and had the right sign in 15 of the 15 of 0.2 eV or more. It missed 34 binding energies by 0.20 eV on average, or 0.05% (RPBE by 0.26 eV and PBEsol by 0.27 eV), and by 0.7 at most. In a change of those from one species or surface to another it missed by 0.29 eV, or 23% of the changes' mean size. That met our own marks. It had no case like this one, with such a species on this sort of substrate, so these values' errors may be larger. The scale of Co is set in a metallic crystal, and carries over to other materials less well. On such scales r²SCAN's binding energies of gases were off from measurements by -0.1 to +0.1 eV for Sn, -1.2 to -0.3 eV for Ti, -1.1 to -0.3 eV for Cr, +0.3 to +0.4 eV for Fe and +0.2 to +0.9 eV for Co (at most 0.3%), and no other element was tested. A distance between such a line and another element's has that error too, and shifts between like compounds should be surer. On the molecules by which we chose the PAW files, r²SCAN's shifts differed on average from those of all-electron PySCF, whose whole core relaxes, by 0.03 eV for F (3%; 8 molecules; 0.01 eV in the final-state part alone), 0.05 eV for C (1%; 10 molecules; 0.03 eV in the final-state part alone), 0.18 eV for Si (7%; 6 molecules; 0.11 eV in the final-state part alone) and 0.04 eV for Co (5%; 2 molecules; 0.17 eV in the final-state part alone). In tests on Al, Cu or Ru, a line moved by 0.02 eV on average and 0.07 at most with the holes twice as far apart, at the same coverage (6 holes, in PBEsol); by 0.01 eV on average and 0.02 at most with a finer k-mesh (6 holes, in PBEsol); by 0.04 eV on average and 0.14 at most with a cutoff of 600 eV and exact projectors (6 holes, in r²SCAN). At the top of a tall species the holes' distance moved one by 0.11 eV. No thicker slab of a metal was tested. No shift of a surface species from a free molecule was checked against measurements, and such a one also has the error of the face's vacuum level. The lines are for this coverage, and include the field of the species in the other cells. In three PBEsol tests outside metals, a quarter of the coverage moved a line by 0.14 to 0.37 eV, or 14 to 27% of the species' change to the vacuum level. A line also depends on its structure: bonds 0.02 Å shorter moved one molecule's Hf 4f by 0.22 eV.", "substrate": {"about": "Its own lines are of a hole in a supercell of 81 atoms of the bulk crystal, at the slab's calculated lattice. The scales' crystals have lattices of their own, so even a pure metal's line can differ a little from the one that sets its scale.", "binding_energy_eV": {"Co 2p3/2": {"r²SCAN": 778.54, "RPBE": 778.61, "PBEsol": 778.59}, "Si 2p3/2": {"r²SCAN": 99.39, "RPBE": 99.5, "PBEsol": 99.58}}, "clean_face's_work_function_eV": {"r²SCAN": 5.29, "RPBE": 5.06, "PBEsol": 5.2}, "work_function_with_the_species_in_r²SCAN_eV": 5.5}, "lines": [{"line": "F 1s", "atom": "F1", "which_is": "F, bonded to Si of the surface", "atoms_like_it_with_itself": 1, "bond_lengths_ang": {"surface Si": [1.59]}, "height_over_the_clean_face's_outermost_heavy_atom_ang": 2.2, "binding_energy_eV": {"r²SCAN": 685.11, "RPBE": 685.09, "PBEsol": 685.15}, "shifts": [{"from": "free CF2's F bonded to C", "eV": {"r²SCAN": -5.08, "RPBE": -5.2, "PBEsol": -5.18}, "initial-state_part_in_r²SCAN_eV": -2.0, "final-state_part_in_r²SCAN_eV": -3.08}], "in_r²SCAN": {"bader_charge_without_and_with_the_hole_e": [-0.85, -0.07], "species'_gain_of_bader_electrons_with_the_hole": 0.27, "correction_for_the_hole's_images_already_included_eV": -0.05}}, {"line": "C 1s", "atom": "C2", "which_is": "C in CF, bonded to F, and to 2 Si and 2 Co of the surface", "atoms_like_it_with_itself": 1, "bond_lengths_ang": {"F": [1.4], "surface Si": [1.83, 2.06], "surface Co": [1.96, 2.04]}, "height_over_the_clean_face's_outermost_heavy_atom_ang": 0.3, "binding_energy_eV": {"r²SCAN": 284.62, "RPBE": 284.69, "PBEsol": 284.9}, "shifts": [{"from": "free CF2's C bonded to 2 F", "eV": {"r²SCAN": -8.29, "RPBE": -8.13, "PBEsol": -8.02}, "initial-state_part_in_r²SCAN_eV": -2.36, "final-state_part_in_r²SCAN_eV": -5.93}], "in_r²SCAN": {"bader_charge_without_and_with_the_hole_e": [-0.85, -1.03], "species'_gain_of_bader_electrons_with_the_hole": 0.9, "correction_for_the_hole's_images_already_included_eV": 0.0}}, {"line": "F 1s", "atom": "F3", "which_is": "F in CF, bonded to C", "atoms_like_it_with_itself": 1, "bond_lengths_ang": {"C": [1.4]}, "height_over_the_clean_face's_outermost_heavy_atom_ang": 1.5, "binding_energy_eV": {"r²SCAN": 684.68, "RPBE": 684.71, "PBEsol": 684.82}, "shifts": [{"from": "free CF2's F bonded to C", "eV": {"r²SCAN": -5.51, "RPBE": -5.58, "PBEsol": -5.5}, "initial-state_part_in_r²SCAN_eV": -1.51, "final-state_part_in_r²SCAN_eV": -4.0}], "in_r²SCAN": {"bader_charge_without_and_with_the_hole_e": [-0.67, -0.01], "species'_gain_of_bader_electrons_with_the_hole": 0.62, "correction_for_the_hole's_images_already_included_eV": -0.01}}, {"line": "Si 2p3/2", "atom": "Si4", "which_is": "surface Si bonded to 2 Co and Si, and to F and C of the species", "atoms_like_it_with_itself": 1, "bond_lengths_ang": {"Co": [2.13, 2.49], "Si": [2.61], "species F": [1.59], "species C": [1.83]}, "height_over_the_clean_face's_outermost_heavy_atom_ang": 0.6, "binding_energy_eV": {"r²SCAN": 100.03, "RPBE": 100.06, "PBEsol": 100.12}, "shifts": [{"from": "the substrate's own line", "eV": {"r²SCAN": 0.64, "RPBE": 0.56, "PBEsol": 0.54}, "initial-state_part_in_r²SCAN_eV": 0.31, "final-state_part_in_r²SCAN_eV": 0.33}], "in_r²SCAN": {"bader_charge_without_and_with_the_hole_e": [1.91, 1.18], "correction_for_the_hole's_images_already_included_eV": 0.0}}, {"line": "Co 2p3/2", "atom": "Co5", "which_is": "surface Co bonded to 6 Si, and to C of the species", "atoms_like_it_with_itself": 1, "bond_lengths_ang": {"Si": [2.29, 2.31, 2.33, 2.35, 2.35, 2.36], "species C": [1.96]}, "height_over_the_clean_face's_outermost_heavy_atom_ang": -0.5, "binding_energy_eV": {"r²SCAN": 778.26, "RPBE": 778.32, "PBEsol": 778.32}, "shifts": [{"from": "the substrate's own line", "eV": {"r²SCAN": -0.28, "RPBE": -0.29, "PBEsol": -0.27}, "initial-state_part_in_r²SCAN_eV": -0.05, "final-state_part_in_r²SCAN_eV": -0.23}], "in_r²SCAN": {"bader_charge_without_and_with_the_hole_e": [-0.6, -0.42], "correction_for_the_hole's_images_already_included_eV": 0.0}}, {"line": "Si 2p3/2", "atom": "Si6", "which_is": "surface Si bonded to 4 Co and 2 Si, and to C of the species", "atoms_like_it_with_itself": 1, "bond_lengths_ang": {"Co": [2.25, 2.28, 2.3, 2.31], "Si": [2.58, 2.59], "species C": [2.06]}, "height_over_the_clean_face's_outermost_heavy_atom_ang": -1.4, "binding_energy_eV": {"r²SCAN": 99.56, "RPBE": 99.63, "PBEsol": 99.69}, "shifts": [{"from": "the substrate's own line", "eV": {"r²SCAN": 0.17, "RPBE": 0.14, "PBEsol": 0.12}, "initial-state_part_in_r²SCAN_eV": 0.11, "final-state_part_in_r²SCAN_eV": 0.06}], "in_r²SCAN": {"bader_charge_without_and_with_the_hole_e": [0.95, -0.16], "correction_for_the_hole's_images_already_included_eV": 0.0}}, {"line": "Co 2p3/2", "atom": "Co7", "which_is": "surface Co bonded to 7 Si, and to C of the species", "atoms_like_it_with_itself": 1, "bond_lengths_ang": {"Si": "2.29 to 2.49", "species C": [2.04]}, "height_over_the_clean_face's_outermost_heavy_atom_ang": -0.5, "binding_energy_eV": {"r²SCAN": 778.32, "RPBE": 778.38, "PBEsol": 778.38}, "shifts": [{"from": "the substrate's own line", "eV": {"r²SCAN": -0.22, "RPBE": -0.23, "PBEsol": -0.21}, "initial-state_part_in_r²SCAN_eV": -0.01, "final-state_part_in_r²SCAN_eV": -0.21}], "in_r²SCAN": {"bader_charge_without_and_with_the_hole_e": [-0.67, -0.47], "correction_for_the_hole's_images_already_included_eV": 0.0}}], "agreement_of_the_functionals": {"shifts_whose_sign_they_agree_on": 7, "shifts_whose_sign_they_disagree_on": 0, "their_mean_span": "0.09 eV, or 3% of the shifts' mean size"}, "clean_face's_top_atoms'_binding_energies_in_r²SCAN_eV": ["Si bonded to 3 Co and 3 Si, 0.0 Å deep: 98.54", "Co bonded to 7 Si, 0.7 Å deep: 778.24", "Si bonded to 4 Co and 3 Si, 1.4 Å deep: 99.23", "Si bonded to 4 Co, 2.9 Å deep: 99.33"], "structure": {"about": "In Å, with z along the outward normal. The atoms with lines are numbered, and the rest of the species and the slab's nearest atoms follow.", "cell_ang": [[11.259, 0.0, 0.0], [-5.629, 9.75, 0.0], [0.0, 0.0, 20.0]], "atoms": ["F1 0.00 0.00 0.00", "C2 -1.27 -1.64 -1.82", "F3 -1.93 -2.00 -0.64", "Si4 0.04 -0.39 -1.54", "Co5 -0.35 -3.13 -2.70", "Si6 -2.25 -2.13 -3.57", "Co7 -2.14 0.00 -2.69", "Co 1.63 0.11 -2.88", "Co -4.11 -3.21 -2.89", "Co -2.19 -2.10 -5.85", "Si -2.19 2.22 -2.16", "Si 1.55 -4.29 -2.17", "Si -4.16 -1.05 -2.21", "Si -2.28 -4.34 -2.21", "Si -0.32 -3.17 -5.05", "Si -0.31 1.15 -3.62", "Si -0.30 -5.31 -3.59", "Si -2.19 0.06 -5.05", "Si 1.55 -2.07 -3.60", "Si -4.01 1.12 -3.58", "Si -4.11 -3.20 -5.16", "Si 1.58 2.27 -2.19", "Si 3.46 -0.99 -2.18"]}, "run_times": ["the ground state of a slab in VASP, in PBEsol and then RPBE and then r²SCAN (84 atoms): 1,407 s on 16 vCPUs (AMD EPYC).", "a core hole of a slab in VASP, in PBEsol and then RPBE and then r²SCAN, 7 runs (84 atoms): 845 to 1,730 s each on 16 vCPUs (AMD EPYC, Intel Xeon)."]}